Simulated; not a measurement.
{"formula": "UPuNiPt", "space_group": "F-43m", "property": "optical response and colour of a metal", "method": {"name": "r²SCAN", "program": "dft", "known_error": "In our tests on 21 metals, its reflectance near 633 nm missed the measured one by 4 percentage points in the median, but by 19 to 28 in copper, TiN and AuAl₂, and in an earlier test by 38 in VN."}, "notes": ["The spectrum is that of independent particles, without local fields or spin–orbit coupling. The free electrons' damping isn't calculated, but taken as 0.1 eV. The transitions between bands are smeared by 0.1 eV, and their lifetimes, which would smooth peaks and dips, are left out.", "A reflectance is a flat surface's at normal incidence, and the colour is that of its mirror reflection in daylight. They and ε are means over polarisations. The film is free-standing and has that mean ε, and the sunlight is AM1.5G. The sphere is far smaller than the wavelength, and a value for a range is a mean over photon energy.", "The lowest plasmon is taken as the first energy at which ε₁ rises through zero with an ε₂ under 2, or under 5 if that zero is sharp. The strongest peak of energy loss can lie far higher. Over 8 eV ε₁ often grazes zero, so the plasmon can be many eV wide, and another zero could have counted. Its energy hasn't been tested against measurement.", "The remaining notes are on the crystal's structure and ground state.", "A partly filled 5f shell has several states in r²SCAN, and a calculation can end in one that is up to 0.1 eV per atom above the lowest, with another gap and another ranking of the magnetic orders. In our tests, r²SCAN's volumes for metals with moments on uranium, plutonium or americium ran from 6% too small to 15% too large.", "The ground state's moments on uranium and plutonium are the spins alone, without the orbital moments that spin–orbit coupling brings. The real moments on uranium and plutonium, and their order, may be quite different, and in many such metals they vanish.", "r²SCAN can give a metal moments that are too large, or that the real one lacks, and can choose the wrong order."], "caution": "The crystal's structure or ground state is in some doubt; see the notes after the results.", "structure": {"cell": {"a": 6.569}, "sites": [["U", "4a", 0, 0, 0], ["Pu", "4c", 0.25, 0.25, 0.25], ["Ni", "4b", 0.5, 0.5, 0.5], ["Pt", "4d", 0.75, 0.75, 0.75]], "relaxed_in": "r²SCAN", "starting_structure": "a calculated one from the Alexandria database"}, "values": {"unscreened_plasma_energy_of_free_electrons_eV": 2.04, "polarisation_of_plasmon_and_onset": "in the direction in which the crystal conducts best", "lowest_plasmon_eV": 14.15, "interband_onset_eV": null, "reflectance_percent": {"450 nm": 57, "550 nm": 59, "633 nm": 60, "650 nm": 60}, "permittivity_at_633_nm": {"ε1": 4.1, "ε2": 33}, "interband_ε2": {"0.5 eV": 64, "0.75 eV": 61, "1 eV": 45, "1.25 eV": 50, "1.5 eV": 42, "2 eV": 33, "3 eV": 22, "5 eV": 14}, "colour_CIELAB": {"L*": 81, "a*": 0, "b*": 2, "C*": 2}, "sunlight_absorbed_by_an_opaque_piece_percent": 39, "daylight_through_a_10_nm_film_percent": 14, "width_of_hyperbolic_range_eV": null, "absorption_of_a_small_sphere_in_water_um2_per_um3": {"400 to 700 nm": 9.7, "700 to 1350 nm": 3.0}, "mean_interband_ε2_from_800_to_2500_nm": 52}, "ground_state": {"method": "r²SCAN", "program": "dft", "energy_above_hull_meV_per_atom": 137, "magnetic_order": "antiferromagnetic"}, "notes_on_the_results": {"notes": ["The free electrons' plasma energy is 2.04 eV (2.2 at 45° from b, 2.2 at 35° from a and 1.7 at 55° from c). The plasmon is given for light polarised in the direction in which the crystal conducts best. That polarisation's ε₁ first rises through zero at 0.21 eV, but with an ε₂ of 163 that is too damped to count as a plasmon. The lowest zero that is sharp, or has little loss, is the plasmon at 14.15 eV.", "For light polarised in the direction in which the crystal conducts best, the ε₂ of the transitions between bands is already over 1 at 0.3 eV, the lowest energy that is looked at, so no onset is given. A clear window, in which it stays under 1 just above the plasmon, is looked for only where the plasmon lies under 5 eV.", "The absorption of a small sphere of it in water has no strong, clear peak between 0.5 and 5 eV, but rises to 39 μm² per μm³ by 5 eV. The sphere's plasmon needs ε₁ near −3.5 and a small ε₂.", "From 2.20 eV to 2.39 eV, ε₁ is negative for one polarisation and positive for another, and that is the widest of several such stretches. But to count as hyperbolic it has to be larger in size than ε₂ in both, and no such range is 0.05 eV wide. Within that stretch it comes nearest at 2.28 eV, where ε is −0.97 + 31i at 55° from c and 2.0 + 28i at 37° from b.", "These are the figures of the magnetic order that is given, and can change much with that order. The plasma energy and colour can be far off if the moments are false. Correlation, which makes the electrons of a narrow f band heavier, is left out, so the real plasma energies are probably lower. Its magnetic order, with its orbitals, has less symmetry than the structure, and so adds to any difference between polarisations. Domains, or warmth, would average that part out. r²SCAN misplaces the f levels of uranium and Pu, so the transitions from or to them are unreliable.", "The order of its spins splits polarisations that the structure makes alike, so its contrast between polarisations and any hyperbolic range may owe something to that order, and aren't given as values.", "The remaining notes are on the crystal's structure and ground state.", "In its magnetic order, a distortion strains the crystal by up to 0.8% and shifts atoms by up to 0.02 Å, which is averaged out in the structure that is given.", "DFT can miss strong correlation in the 5f bands of uranium and plutonium, so the real states at the Fermi level may be quite different.", "Spin–orbit coupling takes the ground state's density of states at the Fermi level from 0.89 to 1.41 per eV per atom. So large a change may come from a sharp peak, and is then unreliable."]}, "run_times": {"this_property": ["r²SCAN single point with independent-particle optics (8 atoms, 784 k-points, 111 empty bands, k·p interpolation between the k-points, spin-polarised): 32 min on 16 vCPUs (Intel Xeon)."]}}